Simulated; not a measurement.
{"formula": "Cu2HgSnTeS3", "space_group": "Cm", "property": "dielectric response", "method": {"name": "r²SCAN perturbation theory, at 0 K", "program": "dft", "known_error": "In our tests against measurements, in r²SCAN, electronic permittivities were typically 5% off (81 crystals)."}, "notes": ["HSE06, or a U, can also open a gap in a crystal that is really a metal, and an insulator's response then doesn't apply to it.", "The remaining notes are on the crystal's structure and ground state.", "The ground state's two gaps alone don't show whether spin–orbit coupling has inverted the bands.", "r²SCAN puts Cu's and Ag's filled d levels too high, so such a compound's gap is typically 0.6 to 1.1 eV too narrow, and can close."], "structure": {"cell": {"a": 8.133, "b": 8.127, "c": 6.918, "beta": 125.11}, "sites": [["Cu", "4b", 0, 0.2234, 0], ["Hg", "2a", 0.4889, 0, 0.4655], ["Sn", "2a", 0.9668, 0, 0.4674], ["Te", "2a", 0.3774, 0, 0.7744], ["S", "2a", 0.8794, 0, 0.7538], ["S", "4b", 0.3453, 0.2612, 0.1969]], "relaxed_in": "r²SCAN", "starting_structure": "a calculated one from the Open Quantum Materials Database"}, "values": {"static_permittivity": null, "electronic_permittivity": null, "ionic_permittivity": null, "refractive_index": null, "principal_refractive_indices": null, "birefringence": null, "reflectance_below_the_gap": null, "electronic_polarisability_Å3_per_formula_unit": null, "static_permittivity_tensor": null, "electronic_permittivity_tensor": null, "born_charges_e": null, "infrared_active_frequencies_cm-1": null, "permittivity_that_each_adds": null, "other_optical_frequencies_cm-1": null, "highest_polar_longitudinal_frequency_cm-1": null}, "ground_state": {"method": "r²SCAN", "program": "dft", "energy_above_hull_meV_per_atom": 70, "magnetic_order": "none"}, "notes_on_the_results": {"notes": ["No permittivity is given. In r²SCAN the crystal has no gap, so it screens a steady field completely.", "The crystal has no gap in r²SCAN, and a separate run found one of 0.52 eV in HSE06. Band gap in HSE06, with spin–orbit coupling: 0.49 eV, against 0.52 eV without it."]}}